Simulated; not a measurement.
{"formula": "GaH2P3O10", "space_group": "P2_1/c", "property": "effective masses", "method": {"name": "r²SCAN without spin–orbit coupling or phonons, as the bare bands' conductivity masses, averaged over each edge's carriers at 300 K", "program": "The DFT code and BoltzTraP2 26.3.1", "known_error": "We have no test on bands as narrow as its holes', whose masses depend strongly on the functional, and whose real carriers often hop as small polarons, while in our tests the electrons' masses of 12 semiconductors were 8% off HSE06's."}, "notes": ["A carrier's mass is the harmonic mean over directions.", "The distance to the next band is the least at one k-point, among the states within 0.1 eV of the edge.", "A density-of-states mass gives the effective density of states at 300 K, and can lie under the conductivity mass where a band isn't parabolic.", "Values are capped at 50 mₑ. A heavier mass is only rough, and the interpolation's noise can make it far too light.", "Coordinates of k are in the reciprocal axes of the conventional cell.", "The remaining notes are on the crystal's structure and ground state.", "The gap in r²SCAN is typically 20 to 30% too narrow, by our tests."], "values": {"electron_mass_mₑ": 0.55, "electron_masses_by_direction_mₑ": {"along b": 0.53, "at 6° from a": 0.54, "at 6° from the normal to the ab plane": 0.58}, "electron_density_of_states_mass_mₑ": 0.54, "effective_density_of_conduction_states_at_300_K_per_cm3": 1e+19, "conduction_bottom_at": "Γ", "distance_to_the_next_conduction_band_eV": 0.87, "hole_mass_mₑ": 35, "hole_masses_by_direction_mₑ": {"along b": 19, "along [10−1]": "over 50", "at 22° from the normal to the bc plane": "over 50"}, "hole_density_of_states_mass_mₑ": 20, "effective_density_of_valence_states_at_300_K_per_cm3": 2.3e+21, "valence_top_at": "zone-boundary point k = (0.5, 0, 0)", "distance_to_the_next_valence_band_eV": 0.0}, "structure": {"cell": {"a": 7.316, "b": 8.697, "c": 12.389, "beta": 113.13}, "sites": [["Ga", "4e", 0.2496, 0.0679, 0.2056], ["H", "4e", 0.2505, 0.6802, 0.8882], ["H", "4e", 0.2253, 0.1373, 0.4443], ["P", "4e", 0.1421, 0.1122, 0.793], ["P", "4e", 0.2086, 0.6181, 0.478], ["P", "4e", 0.3546, 0.1081, 0.6359], ["O", "4e", 0.0121, 0.144, 0.0767], ["O", "4e", 0.0766, 0.5776, 0.7511], ["O", "4e", 0.1976, 0.2207, 0.3134], ["O", "4e", 0.205, 0.0817, 0.508], ["O", "4e", 0.2279, 0.039, 0.7062], ["O", "4e", 0.2587, 0.0275, 0.913], ["O", "4e", 0.3, 0.5828, 0.6063], ["O", "4e", 0.3245, 0.7442, 0.9565], ["O", "4e", 0.4009, 0.2258, 0.1689], ["O", "4e", 0.4669, 0.5069, 0.8383]], "relaxed_in": "r²SCAN", "starting_structure": "a measured one from the Crystallography Open Database"}, "ground_state": {"method": "r²SCAN", "program": "dft", "energy_above_hull_meV_per_atom": 0, "magnetic_order": "none"}, "notes_on_the_results": {"notes": ["The valence band comes within 0.02 eV of its top at Γ too.", "Holes, whose edge lies at the zone-boundary point k = (0.5, 0, 0): 19.4 mₑ along b, 51 along [10−1] and 65 at 22° from the normal to the bc plane, with a harmonic mean of 34.6. Their band comes within 0.02 eV of that edge at Γ, where the gap counts as direct. Their density-of-states mass, with all bands and valleys, is 20.4 mₑ. At the edge's own wavevector, the next band lies 0.02 eV lower. Among the states within 0.1 eV of the edge, that vertical distance falls to zero."]}, "run_times": {"this_property": ["r²SCAN single point with band energies, 5 runs (64 atoms, 18 k-points): from 23 s (bands at 28 k-points) to 3.3 min (bands at 320 k-points) on 16 vCPUs, summing to 8.2 min.", "BoltzTraP2, band interpolation and Boltzmann transport (64 atoms, 14 bands, 302 irreducible k-points): 4 s on 4 vCPUs (AMD EPYC).", "Together these used 2.2 vCPU-hours."]}}